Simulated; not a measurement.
{"formula": "(VO)2(C2O4)(OH)2·2H2O", "space_group": "P-1", "property": "effective masses", "method": {"name": "r²SCAN+U+rVV10 without spin–orbit coupling or phonons, as the bare bands' conductivity masses, averaged over each edge's carriers at 300 K", "program": "The DFT code and BoltzTraP2 26.3.1"}, "notes": ["A carrier's mass is the harmonic mean over directions.", "The distance to the next band is the least at one k-point, among the states within 0.1 eV of the edge.", "The moments are held in their order, which a real crystal may have lost at 300 K. Another order, even of nearly the same energy, can halve or double a heavy mass.", "Values are capped at 50 mₑ. A heavier mass is only rough, and the interpolation's noise can make it far too light.", "These masses can depend strongly on the U, and with the same U two codes differed by a quarter in one of our tests. Real carriers in such a crystal may hop as small polarons, which are left out.", "The remaining notes are on the crystal's structure and ground state.", "r²SCAN+U+rVV10 can choose the wrong magnetic order, or give one to a crystal that really has none.", "A U can give moments to a compound with one d electron that really has none, as it does the metal SrVO₃, and VO₂, whose ions really pair."], "caution": "Some of these results are doubtful; see the notes after them.", "values": {"electron_mass_mₑ": 17, "electron_masses_by_direction_mₑ": {"at 18° from a": 9.2, "at 17° from [1−10]": 17, "normal to the ab plane": "over 50"}, "electron_density_of_states_mass_mₑ": 8.1, "effective_density_of_conduction_states_at_300_K_per_cm3": 5.8e+20, "distance_to_the_next_conduction_band_of_its_spin_eV": 0.06, "hole_mass_mₑ": "over 50", "hole_masses_by_direction_mₑ": {"along a": "over 50", "at 9° from the normal to the ac plane": "over 50", "normal to the ab plane": "over 50"}, "hole_density_of_states_mass_mₑ": 32, "effective_density_of_valence_states_at_300_K_per_cm3": 4.5e+21, "distance_to_the_next_valence_band_of_its_spin_eV": 0.0}, "structure": {"cell": {"a": 5.114, "b": 5.582, "c": 7.134, "alpha": 76.1, "beta": 69.3, "gamma": 76.23}, "sites": [["V", "2i", 0.0584, 0.2089, 0.3122], ["H", "2i", 0.1666, 0.6378, 0.2936], ["H", "2i", 0.2351, 0.125, 0.6317], ["H", "2i", 0.4642, 0.4544, 0.2744], ["C", "2i", 0.4034, 0.0557, 0.9343], ["O", "2i", 0.064, 0.1283, 0.5972], ["O", "2i", 0.1649, 0.1743, 0.017], ["O", "2i", 0.241, 0.6101, 0.6668], ["O", "2i", 0.2898, 0.4902, 0.2343], ["O", "2i", 0.5024, 0.0187, 0.7537]], "relaxed_in": "r²SCAN+U+rVV10 (U = 1 eV on V)", "starting_structure": "a calculated one from the Materials Cloud three-dimensional crystals database, as copied in the data set Massive Atomic Diversity"}, "ground_state": {"method": "r²SCAN+U+rVV10", "program": "dft", "energy_above_hull_meV_per_atom": 37, "magnetic_order": "antiferromagnetic", "kind_of_order_is_decided_in_this_method": false}, "notes_on_the_results": {"notes": ["Electrons: 9.21 mₑ at 18° from a, 17.0 at 17° from [1−10] and 210 normal to the ab plane, with a harmonic mean of 17.4. Their density-of-states mass, with all bands and valleys, is 8.12 mₑ. At the edge's own wavevector, the next band of its spin lies 0.09 eV higher. Among the states within 0.1 eV of the edge, that vertical distance falls to about 0.06 eV.", "Holes: 160 mₑ along a, 490 at 9° from the normal to the ac plane and 5300 normal to the ab plane, with a harmonic mean of 360. Their density-of-states mass, with all bands and valleys, is 31.9 mₑ. At the edge's own wavevector, the next band of its spin lies 0.05 eV lower. Among the states within 0.1 eV of the edge, that vertical distance falls to zero.", "HSE06 puts a band edge in another valley, so the masses may differ from these.", "The magnetic cell is twice as large as the crystal's primitive cell. That folds the bands, so the next band can be the same one, brought from another wavevector.", "The remaining notes are on the crystal's structure and ground state.", "The magnetic order is undecided, since the lowest states are too close to rank with confidence.", "The gap depends on the order: in r²SCAN+U+rVV10 and on the same k-points, another state, with a net moment of 1.0 μB per formula unit, has a gap that is 0.11 eV narrower."], "on_the_method": {"known_error": "We have no test on magnets or on bands as narrow as its electrons' and holes', whose masses depend strongly on the functional and the U, and whose real carriers often hop as small polarons."}}, "run_times": {"this_property": ["r²SCAN+U+rVV10 single point with band energies, 4 runs (40 atoms, 140 k-points, spin-polarised): from 39 s (bands at 86 k-points) to 1.9 min (bands at 320 k-points) on 16 vCPUs (AMD EPYC), summing to 4.7 min.", "BoltzTraP2, band interpolation and Boltzmann transport (40 atoms, 14 bands, 133 irreducible k-points): 5 s on 4 vCPUs (Intel Xeon).", "Together these used 76 vCPU-minutes."]}}